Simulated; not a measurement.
{"formula": "LiMgPdF6", "space_group": "P4_2nm", "property": "band gap", "method": {"name": "HSE06, without phonons or spin–orbit coupling", "program": "dft", "known_error": "In our one test on a magnet of a 4d or 5d metal HSE06's gap was about 2 eV wider than the measured one, and in 44 magnetic insulators of 3d metals it missed by 0.7 eV on average."}, "notes": ["The remaining notes are on the crystal's structure and ground state.", "r²SCAN can choose the wrong magnetic order, or give one to a crystal that really has none."], "caution": "The crystal's structure or ground state is in some doubt; see the notes after the results.", "structure": {"cell": {"a": 4.595, "c": 9.502}, "sites": [["Li", "2a", 0, 0, 0], ["Mg", "2a", 0, 0, 0.3442], ["Pd", "2a", 0, 0, 0.6742], ["F", "4c", 0.1995, 0.1995, 0.5025], ["F", "4c", 0.2017, 0.2017, 0.1771], ["F", "4c", 0.2014, 0.2014, 0.8431]], "relaxed_in": "r²SCAN", "starting_structure": "a calculated one from the Alexandria database"}, "values": {"band_gap_eV": 2.42, "gap_type": "direct", "valence_top_at": "M", "conduction_bottom_at": "M", "least_direct_gap_eV": 2.42, "sizes_of_the_largest_moments_within_atomic_spheres_μB": {"Pd": 0.62}}, "ground_state": {"method": "r²SCAN", "program": "dft", "energy_above_hull_meV_per_atom": 36, "band_gap_eV": 0.69, "magnetic_order": "ferromagnetic", "kind_of_order_is_decided_in_this_method": false}, "notes_on_the_results": {"notes": ["Both edges belong to the majority spin.", "The conduction bands are as low at A, to within 0.01 eV.", "The remaining notes are on the crystal's structure and ground state.", "The magnetic order is undecided, since the lowest states are too close to rank with confidence.", "The gap depends on the order: in r²SCAN and on the same k-points, another state, with opposed spins and no net moment, has a gap that is 0.05 eV wider."]}, "run_times": {"this_property": ["HSE06 single point with band energies (18 atoms, 75 k-points, bands at 5 k-points, spin-polarised): 87 s on 16 vCPUs (Intel Xeon)."]}}